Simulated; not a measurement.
{"formula": "NaNi(SO4)2", "space_group": "P-3", "property": "band gap", "method": {"name": "HSE06, without phonons or spin–orbit coupling", "program": "dft", "known_error": "In our tests on 44 magnetic insulators of 3d metals, HSE06 missed the measured gap, mostly an edge of absorption, by 0.7 eV on average, and was usually too wide."}, "notes": ["Whether the gap is direct is judged in the zone of the magnetic cell, which is twice as large as the crystal's primitive cell and folds its bands.", "HSE06 can hold up moments and open a false gap in a compound that is really a metal, as many with one d electron or a mixed valence are.", "The remaining notes are on the crystal's structure and ground state.", "r²SCAN+U can choose the wrong magnetic order, or give one to a crystal that really has none."], "caution": "The crystal's structure or ground state is in some doubt; see the notes after the results.", "structure": {"cell": {"a": 4.712, "c": 7.34}, "sites": [["Na", "1a", 0, 0, 0], ["Ni", "1b", 0, 0, 0.5], ["S", "2d", "1/3", "2/3", 0.2689], ["O", "2d", "1/3", "2/3", 0.0707], ["O", "6g", 0.0507, 0.3541, 0.3338]], "relaxed_in": "r²SCAN+U (U = 2.4 eV on Ni)", "starting_structure": "a calculated one from the Alexandria database"}, "values": {"band_gap_eV": 1.15, "gap_type": "indirect", "least_direct_gap_eV": 1.24, "sizes_of_the_largest_moments_within_atomic_spheres_μB": {"Ni": 1.2}}, "ground_state": {"method": "r²SCAN+U", "program": "dft", "energy_above_hull_meV_per_atom": 86, "band_gap_eV": 0.22, "magnetic_order": "antiferromagnetic"}, "notes_on_the_results": {"notes": ["The remaining notes are on the crystal's structure and ground state.", "A distortion to a lower symmetry strains the crystal by up to 2.1% and shifts atoms by up to 0.07 Å, which is averaged out in the structure that is given."]}, "run_times": {"this_property": ["HSE06 single point with band energies, 2 runs (24 atoms, 45 k-points, spin-polarised): 91 s (bands at 9 k-points) and 97 s (bands at 14 k-points) on 16 vCPUs (Intel Xeon)."]}}